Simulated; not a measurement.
{"formula": "HfTiPd2", "space_group": "P4/mmm", "property": "electric field gradients and quadrupole couplings", "method": {"name": "r²SCAN", "program": "our DFT code", "known_error": "In our tests on 74 crystals, none a known magnet or with a U, 83 quadrupole couplings lay typically 10% from the measured ones, but small ones can be far off, and in four salts with nearly degenerate d orbitals Fe's Mössbauer splittings were mostly 1.6 to 3 times too large."}, "notes": ["The gradients are for atoms at rest. Vzz is the tensor's principal value of largest size. A coupling is the size of eQVzz/h, for the isotope's tabulated quadrupole moment Q (Stone, IAEA, INDC(NDS)-0833, 2021).", "Spin–orbit coupling is left out, which can move the gradients at and beside Hf. In our tests it moved some heavy elements' by next to nothing, and Bi's in Bi₂Se₃ by over half.", "The gradient at Pd is what is left of large parts that cancel. In our repeats of gradients over 0.3 × 10²¹ V/m² that passed our other checks, our DFT code's and VASP's sizes differed by over a quarter at 3 of 36 sites of Pd and 12 of 55 of Pt.", "The remaining notes are on the crystal's structure and ground state.", "r²SCAN can give a metal moments that are too large, or that the real one lacks, and can choose the wrong order."], "caution": "Some of these results are doubtful; see the notes after them.", "structure": {"cell": {"a": 4.145, "c": 3.883}, "sites": [["Hf", "1a", 0, 0, 0], ["Ti", "1c", 0.5, 0.5, 0], ["Pd", "2e", 0, 0.5, 0.5]], "relaxed_in": "r²SCAN", "starting_structure": "a calculated one from the Alexandria database"}, "values": {"sites": {"Hf": {"Vzz_1e21_V_per_m2": -5.34, "asymmetry": 0.19, "isotope": "177Hf", "quadrupole_coupling_size_MHz": 435, "highest_NQR_line_MHz": 93.0}, "Ti": {"Vzz_1e21_V_per_m2": 1.69, "asymmetry": 0.31, "Vzz_axis": "along c", "isotope": "49Ti", "quadrupole_coupling_size_MHz": 10.1, "highest_NQR_line_MHz": 2.14}, "Pd": {"Vzz_1e21_V_per_m2": 1.99, "asymmetry": 0.23, "isotope": "105Pd", "quadrupole_coupling_size_MHz": 31.8, "highest_NQR_line_MHz": 9.44}}}, "ground_state": {"method": "r²SCAN", "program": "our DFT code", "energy_above_hull_meV_per_atom": 85, "magnetic_order": "antiferromagnetic"}, "notes_on_the_results": {"notes": ["At Hf and Pd, a coarser mesh of k-points may change the gradient by up to a quarter, or by 0.04 × 10²¹ V/m² where it is small.", "The gradients are those of the magnetic state, whose order, uneven filling of the orbitals or slight distortion can give a site a gradient or an asymmetry that the structure's symmetry forbids. Where it makes a site's atoms differ, the largest is given. Vzz runs from +1.38 to +1.99 at Pd. An NQR line leaves out the hyperfine field of that order, which would split it.", "The remaining notes are on the crystal's structure and ground state.", "In its magnetic order, a distortion strains the crystal by up to 0.3%, which is averaged out in the structure that is given."]}, "run_times": {"this_property": ["Our DFT code, r²SCAN single point with electric field gradients, 2 runs (8 atoms, spin-polarised): 1.7 min (1,440 k-points) and 3.3 min (3,072 k-points) on 16 vCPUs (Intel Xeon)."]}}